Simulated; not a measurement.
{"formula": "BaGeAs2", "space_group": "I-42d", "property": "dielectric response", "method": {"name": "r²SCAN perturbation theory for the field, and r²SCAN+rVV10 finite displacements for the vibrations, at 0 K", "program": "dft", "known_error": "In our tests against measurements, in r²SCAN, electronic permittivities of main-group and closed-shell compounds were typically 4% too high (65 crystals), and static ones under 20 were 4% off (85, mostly measured at room temperature)."}, "notes": ["The indices and the reflectance, at normal incidence, hold well below the gap and above the vibrations, and the polarisability is by Clausius and Mossotti's relation. A single permittivity is a mean over directions, and the single index and the reflectance follow from the mean electronic permittivity. The principal indices are listed lowest first, and the birefringence is their spread.", "Tensors have x along a and y in the plane of a and b, and a Born tensor is that of the atom at its site's listed position, with a row for each direction of the field.", "The listed frequencies are harmonic, at Γ and transverse, with each degenerate set given once. Stability away from Γ wasn't calculated.", "The static permittivity is for a cell that keeps its shape, so it leaves out any part from a piezoelectric strain."], "caution": "Some of these results are doubtful; see the notes after them.", "values": {"static_permittivity": 18.2, "electronic_permittivity": 11.0, "ionic_permittivity": 7.2, "refractive_index": 3.32, "principal_refractive_indices": [3.117, 3.416, 3.416], "birefringence": 0.3, "reflectance_below_the_gap": 0.288, "electronic_polarisability_Å3_per_formula_unit": 20.5, "static_permittivity_tensor": [[19.1, 0, 0], [0, 19.1, 0], [0, 0, 16.5]], "electronic_permittivity_tensor": [[11.7, 0, 0], [0, 11.7, 0], [0, 0, 9.71]], "born_charges_e": [{"site": "Ba", "mean": 2.71, "tensor": [[2.97, 0.01, 0], [-0.01, 2.97, 0], [0, 0, 2.19]]}, {"site": "Ge", "mean": 2.41, "tensor": [[2.87, -1.03, 0], [1.03, 2.87, 0], [0, 0, 1.49]]}, {"site": "As", "mean": -2.56, "tensor": [[-3.32, 0, 0], [0, -2.51, -0.44], [0, -0.03, -1.84]]}], "infrared_active_frequencies_cm-1": [62, 69, 79, 102, 106, 129, 233, 256, 268], "permittivity_that_each_adds": [0.14, 1.13, 0.01, 2.34, 1.02, 1.32, 0.11, 0.46, 0.67], "other_optical_frequencies_cm-1": [64, 78, 157, 167, 211, 227], "highest_polar_longitudinal_frequency_cm-1": 285}, "structure": {"cell": {"a": 7.458, "c": 8.034}, "sites": [["Ba", "4a", 0, 0, 0], ["Ge", "4b", 0, 0, 0.5], ["As", "8d", 0.3405, 0.25, 0.125]], "relaxed_in": "r²SCAN+rVV10", "starting_structure": "a calculated one from the Alexandria database"}, "ground_state": {"method": "r²SCAN+rVV10", "program": "dft", "energy_above_hull_meV_per_atom": 43, "magnetic_order": "none"}, "notes_on_the_results": {"notes": ["The least direct gap is only 0.72 eV in r²SCAN+rVV10, whose gaps are usually too narrow, so the electronic permittivity and the figures that grow with it may be too large. In our tests r²SCAN's ε∞ was 7% above measurement in GaAs, but 29% in Cu₂O, whose band edge has d states.", "Of the 7.20 that the ions add to the mean permittivity, 2.34 comes from the vibration at 102 cm⁻¹ (kinetic energy 58% Ba and 38% As), 1.32 from that at 129 cm⁻¹ (40% As, 32% Ge and 28% Ba) and 1.13 from that at 69 cm⁻¹ (59% Ba, 21% As and 20% Ge). The lowest vibration that adds 0.1 or more is at 62 cm⁻¹ (67% As and 30% Ba), and adds 0.14. The polar vibrations' mean frequency, weighted by what each adds and taken over inverse squares, is 102 cm⁻¹.", "The lowest optical vibration's kinetic energy is 67% As and 30% Ba, and the highest one's 51% As and 49% Ge.", "With so narrow a gap the electronic permittivity can be far off.", "The remaining notes are on the crystal's structure and ground state.", "In r²SCAN+rVV10, a gap as narrow as this crystal's is often half the real one, or less."]}, "run_times": {"this_property": ["r²SCAN+rVV10 finite-difference Γ-point phonons with their ground state (8 atoms, 192 k-points): 3.0 min on 16 vCPUs (Intel Xeon).", "r²SCAN DFPT permittivity and Born charges with their ground state (8 atoms, 192 k-points, 8×8×8 k-mesh for the density and further k-points of its own for the field's response): 2.6 min on 16 vCPUs (Intel Xeon).", "Together these used 90 vCPU-minutes."]}}